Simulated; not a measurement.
{"formula": "Mn2Mo3O8", "space_group": "P6_3mc", "property": "effective masses", "method": {"name": "r²SCAN+U without spin–orbit coupling or phonons, as the bare bands' conductivity masses, averaged over each edge's carriers at 300 K", "program": "The DFT code and BoltzTraP2 26.3.1"}, "notes": ["A carrier's mass is the harmonic mean over directions.", "The distance to the next band is the least at one k-point, among the states within 0.1 eV of the edge.", "The moments are held in their order, which a real crystal may have lost at 300 K. Another order, even of nearly the same energy, can halve or double a heavy mass.", "Values are capped at 50 mₑ. A heavier mass is only rough, and the interpolation's noise can make it far too light.", "These masses can depend strongly on the U, and with the same U two codes differed by a quarter in one of our tests. Real carriers in such a crystal may hop as small polarons, which are left out.", "The remaining notes are on the crystal's structure and ground state.", "In our tests on oxides, the gap in r²SCAN with a U missed measured ones by 0.5 eV on average, and was about as often too wide as too narrow.", "r²SCAN+U can choose the wrong magnetic order, or give one to a crystal that really has none.", "A U works against bonds between atoms of Mo or W, and favours moments in their place: in our tests with r²SCAN, it removed the pairs of MoO₂'s measured structure, and took the real La₂Mo₂O₇ from 9 to 67 meV per atom above the hull. This crystal has such bonds, so its energy above the hull is probably too high."], "caution": "Some of these results are doubtful; see the notes after them.", "values": {"electron_mass_mₑ": 8.9, "electron_masses_by_direction_mₑ": {"in the ab plane": 6.4, "along c": 41}, "electron_density_of_states_mass_mₑ": 15, "effective_density_of_conduction_states_at_300_K_per_cm3": 1.4e+21, "conduction_bottom_at": "M", "distance_to_the_next_conduction_band_of_its_spin_eV": 0.02, "hole_mass_mₑ": 19, "hole_masses_by_direction_mₑ": {"in the ab plane": 14, "along c": "over 50"}, "hole_density_of_states_mass_mₑ": 18, "effective_density_of_valence_states_at_300_K_per_cm3": 2e+21, "valence_top_at": "M", "distance_to_the_next_valence_band_of_its_spin_eV": 0.0}, "structure": {"cell": {"a": 5.799, "c": 10.303}, "sites": [["Mn", "2b", "1/3", "2/3", 0], ["Mn", "2b", "1/3", "2/3", 0.4381], ["Mo", "6c", 0.1453, 0.8547, 0.7021], ["O", "2a", 0, 0, 0.0637], ["O", "2b", "1/3", "2/3", 0.8031], ["O", "6c", 0.1644, 0.8356, 0.3159], ["O", "6c", 0.4876, 0.5124, 0.5929]], "relaxed_in": "r²SCAN+U (U = 1.7 eV on Mn and 2.7 eV on Mo)", "starting_structure": "a measured one from the Crystallography Open Database"}, "ground_state": {"method": "r²SCAN+U", "program": "dft", "energy_above_hull_meV_per_atom": 72, "magnetic_order": "antiferromagnetic"}, "notes_on_the_results": {"notes": ["Holes, whose edge lies at M: 14.1 mₑ in the ab plane and 74 along c, with a harmonic mean of 19.3. Their density-of-states mass, with all bands and valleys, is 18.4 mₑ. At the edge's own wavevector, the next band of its spin lies 0.16 eV lower. Among the states within 0.1 eV of the edge, that vertical distance falls to zero.", "The remaining notes are on the crystal's structure and ground state.", "Started from a learned potential's guess instead, DFT relaxes the crystal into another form, with space group P6_3mc and 12.45 Å³ per atom, which is 16 meV per atom lower, and which the energy above the hull doesn't count."], "on_the_method": {"known_error": "We have no test on magnets or on bands as narrow as its electrons' and holes', whose masses depend strongly on the functional and the U, and whose real carriers often hop as small polarons."}}, "run_times": {"this_property": ["r²SCAN+U single point with band energies, 4 runs (26 atoms, 192 k-points, spin-polarised): from 33 s (bands at 28 k-points) to 2.7 min (bands at 320 k-points) on 16 vCPUs (AMD EPYC), summing to 6.9 min.", "BoltzTraP2, band interpolation and Boltzmann transport (26 atoms, 22 bands, 110 irreducible k-points): 6 s on 4 vCPUs (AMD EPYC).", "Together these used 1.9 vCPU-hours."]}}